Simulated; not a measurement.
{"formula": "K2C4O2S2·2H2O", "space_group": "P2_1/c", "property": "spin–orbit splittings at the band edges", "method": {"name": "r²SCAN with spin–orbit coupling", "program": "dft", "known_error": "In our tests on 11 semiconductors with no atom heavier than tellurium, r²SCAN's split-off energies were typically 5% under the measured ones (in Carrier and Wei, arXiv:cond-mat/0403409), while its gaps are usually too narrow, and its spin splittings have had only one test against measurement (Sakano et al., arXiv:1205.3005)."}, "notes": ["The bands, and so the gap, were made self-consistent with spin–orbit coupling, with no atom moved.", "The crystal has an inversion, which with time reversal keeps every level twofold, so no band's spins are split.", "Coordinates of k are in the reciprocal axes of the conventional cell.", "The remaining notes are on the crystal's structure and ground state.", "The gap in r²SCAN+rVV10 is typically 20 to 30% too narrow, by our tests."], "values": {"r²SCAN_gap_without_the_coupling_eV": 1.52, "r²SCAN_gap_with_the_coupling_eV": 1.52, "valence_top_at": "zone-boundary point k = (0.5, 0, 0)", "conduction_bottom_at": "zone-boundary point k = (0.5, 0, 0)", "valence_spin_splitting_meV": 0, "valence_spin_splitting_coefficient_α_eV_Å": 0, "conduction_spin_splitting_meV": 0, "conduction_spin_splitting_coefficient_α_eV_Å": 0}, "structure": {"cell": {"a": 7.243, "b": 8.285, "c": 8.076, "beta": 112.66}, "sites": [["K", "4e", 0.1242, 0.1564, 0.2306], ["H", "4e", 0.1913, 0.5636, 0.0744], ["H", "4e", 0.2168, 0.7614, 0.6358], ["C", "4e", 0.3495, 0.0246, 0.9608], ["C", "4e", 0.4967, 0.0455, 0.8788], ["O", "4e", 0.1155, 0.6626, 0.0622], ["O", "4e", 0.1697, 0.056, 0.9157], ["S", "4e", 0.4953, 0.1161, 0.6847]], "relaxed_in": "r²SCAN+rVV10", "starting_structure": "a calculated one from the Materials Cloud three-dimensional crystals database, as copied in the data set Massive Atomic Diversity"}, "ground_state": {"method": "r²SCAN+rVV10", "program": "dft", "energy_above_hull_meV_per_atom": 180, "magnetic_order": "none"}, "notes_on_the_results": {"notes": ["Without the coupling, neither edge is a threefold level that lies clear of the other bands, so no split-off energy is given."]}, "run_times": {"this_property": ["r²SCAN single point (32 atoms, 24 k-points): 12 s on 4 vCPUs (AMD EPYC).", "r²SCAN single point (32 atoms, 90 k-points): 15 s on 16 vCPUs (AMD EPYC).", "r²SCAN single point with band energies, 2 runs (32 atoms, 24 k-points): 10 s (bands at 31 k-points) and 18 s (bands at 74 k-points) on 16 vCPUs (AMD EPYC).", "r²SCAN+SOC single point with band energies (32 atoms, 24 k-points, with a search for the band edges over many further k-points): 21 s on 16 vCPUs (AMD EPYC).", "Together these used 18 vCPU-minutes."]}}